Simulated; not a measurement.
{"formula": "Mn3O2F4", "space_group": "Pmn2_1", "property": "magnetic ordering temperature, exchange couplings and magnons", "method": {"name": "r²SCAN+U (U = 1.7 eV on Mn) fit to collinear orders' energies, with a classical Monte Carlo", "program": "The DFT code and UppASD 6.0.2", "known_error": "On oxides and fluorides with a U it was mostly too low, and came within a quarter of the measured ordering temperature for 7 of 9 in our first test but only 1 of 11 in a second, where it gave 0.1 to 2 times the measured one, and it was far too high for a ferromagnetic iodide."}, "notes": ["The couplings are from the energies of collinear orders, with the relaxed crystal held. 50 runs were made, in cells of up to 36 atoms. The k-meshes have 48 to 100 points.", "The Curie–Weiss temperature is much rougher than an ordering temperature, and can have the wrong sign where couplings compete.", "A coupling's neighbours are the number of such pairs that an atom of its first site has, on average.", "With a U the couplings and magnons may still be too strong. Classical spins order too low, which can hide that in the temperature.", "An element's sites are numbered as they come in the structure.", "The remaining notes are on the crystal's structure and ground state.", "In our tests on five chlorides and bromides, the gap in r²SCAN with a U was up to 1.5 eV too narrow. We have tested no fluoride, whose gap may be several eV too narrow.", "r²SCAN+U can choose the wrong magnetic order, or give one to a crystal that really has none."], "caution": "Some of these results are doubtful; see the notes after them.", "structure": {"cell": {"a": 9.683, "b": 4.693, "c": 4.591}, "sites": [["Mn", "2a", 0, 0.2449, 0], ["Mn", "4b", 0.1742, 0.7087, 0.4646], ["O", "4b", 0.1712, 0.4426, 0.1576], ["F", "2a", 0, 0.5085, 0.6491], ["F", "2a", 0, 0.8991, 0.2861], ["F", "4b", 0.1605, 0.0145, 0.7583]], "relaxed_in": "r²SCAN+U (U = 1.7 eV on Mn)", "starting_structure": "a calculated one from the Materials Project"}, "values": {"curie_temperature_K": 198, "mean_field_temperature_K": 367, "curie_weiss_temperature_K": 354, "model_keeps_the_order": true, "magnon_bandwidth_meV": 77, "spin_wave_stiffness_meV_Å2": 44, "exchange_stiffness_pJ_per_m": 2.2, "mean_spins_with_what_they_induce_μB": {"Mn1": 5.0, "Mn2": 4.0}, "chief_couplings": [{"pair": "Mn1–Mn2", "distance_Å": 3.17, "neighbours": 2, "J_meV": 18.9}, {"pair": "Mn1–Mn2", "distance_Å": 3.48, "neighbours": 2, "J_meV": 30.5}, {"pair": "Mn1–Mn2", "distance_Å": 3.7, "neighbours": 2, "J_meV": -5.4}, {"pair": "Mn1–Mn2", "distance_Å": 3.7, "neighbours": 2, "J_meV": 4.5}, {"pair": "Mn1–Mn2", "distance_Å": 3.9, "neighbours": 2, "J_meV": 9.1}, {"pair": "Mn1–Mn2", "distance_Å": 6.53, "neighbours": 2, "J_meV": -1.1}, {"pair": "Mn2–Mn2", "distance_Å": 3.36, "neighbours": 2, "J_meV": 23.7}, {"pair": "Mn2–Mn2", "distance_Å": 3.86, "neighbours": 2, "J_meV": -1.5}, {"pair": "Mn2–Mn2", "distance_Å": 5.7, "neighbours": 2, "J_meV": 1.4}, {"pair": "Mn2–Mn2", "distance_Å": 5.7, "neighbours": 2, "J_meV": -1.0}, {"pair": "Mn2–Mn2", "distance_Å": 6.31, "neighbours": 1, "J_meV": -3.2}, {"pair": "Mn1–Mn1", "distance_Å": 4.69, "neighbours": 2, "J_meV": -2.6}, {"pair": "Mn1–Mn1", "distance_Å": 5.83, "neighbours": 4, "J_meV": -0.9}, {"pair": "Mn1–Mn1", "distance_Å": 5.87, "neighbours": 4, "J_meV": -2.1}, {"pair": "Mn1–Mn1", "distance_Å": 6.57, "neighbours": 2, "J_meV": -4.3}]}, "ground_state": {"method": "r²SCAN+U", "program": "dft", "energy_above_hull_meV_per_atom": 44, "magnetic_order": "ferromagnetic"}, "notes_on_the_results": {"notes": ["They are fitted to E = −Σ J e·e over pairs of unit vectors, so a positive J favours parallel spins. There are 28 couplings, out to 7.4 Å, which take in those of longer bonds. Of the couplings, 13 are too small to tell from none, and taken as none. The fit has no separate term for 12 bonds within that reach, the shortest at 5.71 Å, so their couplings are either missing or taken in by others. The fit misses the energies by 1.3 meV per spin, where those energies span 79 meV per spin. So large a misfit could hide weak couplings that matter, so the results are rough.", "All of one atom's couplings add up to: Mn1 +87.4, Mn2 +98.5 meV.", "In the model this order is stable against every small turn, so no spiral, canting or other order lies lower.", "The magnons are from linear spin-wave theory without anisotropy. Their stiffness is the geometric mean of three principal values that run from 30 to 59 meV Å².", "With the same couplings, quantum spins that all had one S would have mean-field and Curie–Weiss temperatures (S + 1)/S times as large as these classical ones. But the model's moments differ in size, and if the real spins do too, no such factor holds.", "The remaining notes are on the crystal's structure and ground state.", "Another structure of this formula, one from the Materials Project in space group P4_2/mnm, lies 14 meV per atom below the crystal."]}, "run_times": {"this_property": ["r²SCAN+U single point, 48 runs (spin-polarised): from 14 s (18 atoms, 100 k-points) to 96 s (36 atoms, 63 k-points) on 16 vCPUs (Intel Xeon), summing to 35 min.", "r²SCAN+U single point, 2 runs (18 atoms, 100 k-points, spin-polarised): 26 to 54 s each on 4 vCPUs.", "UppASD, classical Heisenberg Monte Carlo temperature scan with the model's ground state and spin waves (6 spins and 54 couplings per cell, supercells of some thousands of spins): 18 s on 16 vCPUs (AMD EPYC).", "Together these used 9.6 vCPU-hours."]}}